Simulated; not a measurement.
{"formula": "GaN", "space_group": "P6_3mc", "property": "point defect", "of": {"defect": "Ta on Ga's site"}, "method": {"name": "r²SCAN supercell at one k-point, searched from several starting structures in PBEsol, corrected for its size, and set against HSE06's band edges, with the energies of the states that are stable or nearly so from a larger supercell of 140 atoms", "program": "VASP 6.6.1, with our DFT code for the band edges and the permittivity, and pydefect 0.10.1 for the correction", "known_error": "Twenty-nine levels of Ti to Cu, nearly all in tetrahedral semiconductors, were 0.2 eV from measured ones on average, but both in gaps of over 3.5 eV were 0.8 too high; formation energies were 0.5 eV off for Schottky and Frenkel pairs, nearly all in halides, and a like calculation of neutral oxygen vacancies was 0.8 eV off; those tests had no larger supercell and no 4d or 5d guest."}, "notes": ["Charges from +2 to 0 were calculated, in a supercell of 72 atoms whose images lie 9.5 Å apart. There, at one mean-value k-point, away from Γ, VASP relaxed eleven defect structures with PBEsol, and then, with r²SCAN, the best at each charge that the defect held. A relaxation stops, often at its first step in the second functional, once it is predicted to gain under 4 meV more in the first or 8 meV in the second, and that gain is counted. One that runs out of steps may have up to 50 meV left. The size correction (after Kumagai and Oba) uses a static permittivity of 9.6 to 10.6 by axis.", "Where Ta has a partly filled d or f shell, its levels are less sure, since r²SCAN misplaces such a shell.", "Each charge's spin was chosen at a k-point that splits degenerate levels, and in PBEsol unless another came close there, so a higher one may be the true one. Only the nearest neighbours are listed, so longer bonds may be left out. HSE06 often makes so wide a gap too narrow, by a few tenths of an eV or, in the widest, by over 2 eV, so levels may lie further from one edge or both than is given, and one just inside the true gap may be missed. The edges' error also passes into the formation energies of charged states, and of those with a shallow or localised carrier.", "Spin–orbit coupling is left out, though it is strong in the 5d shell of Ta, so any level or spin that involves that shell is less sure.", "The remaining notes are on the crystal's structure and ground state.", "The gap in r²SCAN is typically 20 to 30% too narrow, by our tests."], "caution": "Some of these results are doubtful; see the notes after them.", "values": {"host_band_gap_eV": 3.2, "stable_charges": [2, 1, 0], "further_charges_may_be_stable": true, "transition_levels": [{"charges": "+2/+1", "above_valence_band_eV": 2.78, "below_conduction_band_eV": 0.42, "kind": "electron localised at the defect"}, {"charges": "+1/0", "above_valence_band_eV": null, "below_conduction_band_eV": null}], "formation_energy_with_fermi_level_at_valence_band_top_eV": {"+2": -2.53, "+1": 0.25, "0": null}, "formation_energy_with_fermi_level_in_mid_gap_eV": 0.67, "growth_for_these_energies": {"favours_the_defect": "most", "chemical_potentials_from_elements_at_0_K_eV": {"Ta": -1.41, "Ga": 0.0}, "in_equilibrium_with": ["solid TaN from the Materials Project"]}, "unpaired_electrons": {"+2": 0, "+1": 1}, "capture_of_a_carrier": {"charge_before": 1, "captures": "hole", "zero_phonon_line_eV": 2.78, "relaxation_energy_eV": 0.55, "mean_phonon_energy_meV": 81, "huang_rhys_factor": 6.7, "classical_barrier_to_nonradiative_capture_eV": 2.28, "emission_peak_if_radiative_eV": 2.23, "emission_width_at_300_K_eV": 0.52}}, "structure": {"cell": {"a": 3.183, "c": 5.183}, "sites": [["Ga", "2b", "1/3", "2/3", 0], ["N", "2b", "1/3", "2/3", 0.3768]], "relaxed_in": "r²SCAN", "starting_structure": "a calculated one from the Materials Project"}, "ground_state": {"method": "r²SCAN", "program": "our DFT code", "energy_above_hull_meV_per_atom": 0, "magnetic_order": "none"}, "notes_on_the_results": {"notes": ["Aligned by the mean electrostatic potential, HSE06's valence-band top lies 0.56 eV below r²SCAN's, and its conduction-band bottom 0.30 eV above r²SCAN's, whose gap is 2.34 eV with the supercell's settings. Unless it is said below, a deep level stays put while those edges move, so its depth changes by that edge's shift.", "With r²SCAN, VASP also relaxed the states that are stable or nearly so in a larger supercell, of 140 atoms whose images lie 12.2 Å apart, and corrected them likewise. That changed their energies by +0.01 eV at +2, +0.10 eV at +1 and +0.12 eV at +1 with the electron trapped. The results include those changes, while the structures, the relaxation that follows a capture and any other state's energy are the first cell's. Counting from the valence-band top, the first cell alone gave (+2/+1) at 2.67 eV; (+1/0) not settled. A still larger cell might move (+2/+1) by up to as much again, either way.", "At the level (+2/+1) the electron is localised on a single Ta (one with 4 N neighbours). Its energy is taken from the orbital that it fills, in the distorted cell with that orbital empty, since r²SCAN would spread it out, and moves with the conduction-band bottom from r²SCAN to HSE06. The level (+1/0) isn't given: a further electron may well be held like the one before it, but this method can't show how deeply. It isn't known whether the defect can turn negative.", "At a charge of +2, it has 4 N at 1.96 Å, where Ga had 4 N at 1.95 Å. At a charge of +1 the defect has the localised electron. 72% of its orbital is on one Ta. The Ta's 4 bonds to N, of 1.96 Å, lengthen by between 0.00 and 0.07 Å.", "At a charge of +1 the defect can capture a hole from the valence-band top, which frees 2.78 eV. The atoms then move, by 1.4 amu^½ Å in mass-weighted distance, and give 0.55 eV to phonons, so the emission peaks at 2.23 eV. Of that relaxation, 0.18 eV is the correction for the cell's size, mostly for the ions' polarisation beyond it. The motion and its forces are only those within the cell. By the forces that set off that motion, the phonons' mean energy is 81 meV, and so the Huang–Rhys factor is 6.7. That makes the band 0.50 eV wide at half its height in the cold, and 0.52 eV at 300 K. The two states' parabolas cross 2.3 eV up, which is the classical barrier to capture without light. Any error in HSE06's gap passes into these energies. Stiff modes rule the phonons' mean energy, so the Huang–Rhys factor is a lower bound. This isn't the light of a transition within Ta's own d or f shells, which wasn't calculated. In our tests in GaN, this method's emission peaks were 0.15 to 0.9 eV too low.", "These further numbers aren't settled. A state at a charge of 0 isn't counted, since some of the charge is in a band. If it is counted, then by r²SCAN's own states, at +2, +1 and 0, without the trapped one, (+1/0) lies 0.65 eV inside the conduction band. A carrier in a wide orbital is counted from its band edge there, and moves with it from r²SCAN to HSE06. The energy of so spread an electron depends on the cell. At its one k-point, the perfect crystal's lowest empty level lies 1.01 eV above the conduction-band bottom.", "These numbers aren't settled, and are only for information. With the Fermi level at the valence-band top, the formation energy came out at 3.42 eV or less at a charge of 0. A bound isn't a run's energy, but that of the next charge with a weakly bound carrier added.", "N₂ is taken as no richer than at 1000 K and 1 bar, and all else is at 0 K. With the Fermi level less than 1.27 eV above the valence-band top its energy is below zero, so it would form until it had pushed the Fermi level back.", "This defect has settled charges or levels only in r²SCAN, so no other functional confirms them.", "Across a series of dopants on Ga's site in this crystal, r²SCAN, HSE06 and DD-RSH-CAM mostly agree on the trend of the levels that all three give as values. Among 13 dopants, 24 pairs of those levels have the same charges and lie at least 5% of the gap apart in some functional, and all three put 23 of these pairs in the same order. That leaves out any level that one of them doesn't settle, on which they may agree less. On whether a dopant can turn positive, negative, both or neither anywhere in the gap, they agree for 11 of the 13 whose stable charges all three give."]}, "run_times": {"this_property": ["Our DFT code, r²SCAN single point (4 atoms, 245 k-points): 5 s on 4 vCPUs (AMD EPYC).", "Our DFT code, HSE06 single point (4 atoms, 245 k-points): 9 s on 16 vCPUs (AMD EPYC).", "Our DFT code, r²SCAN single point with band energies (4 atoms, 486 k-points, bands at 4 k-points): 3 s on 4 vCPUs (AMD EPYC).", "Our DFT code, r²SCAN DFPT Γ-point phonons, permittivity and Born charges with their ground state (4 atoms, 486 k-points, further k-points of its own for the field's response): 17 s on 4 vCPUs (AMD EPYC).", "pydefect, finite-size charge corrections, 15 runs: 2 to 3 s each on 4 vCPUs, summing to 34 s.", "Its runs, timed or not, include those on the perfect crystal, and any on an element, but not those behind its hull of competing phases."]}}